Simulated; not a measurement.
{"formula": "MgHgZn2Se4", "space_group": "I-42m", "property": "electronic permittivity and Born charges", "method": {"name": "HSE06 perturbation theory, with the ions held, on the structure from r²SCAN+rVV10", "program": "dft", "known_error": "In our tests of HSE06 on 19 crystals without moments, the electronic permittivity was typically 2% from the measured one, and at worst 35% too low."}, "notes": ["Those differ slightly, which adds to the error of any difference between the runs, and can by itself fail a check.", "The indices and the reflectance, at normal incidence, hold well below the gap and above the vibrations, and the polarisability is by Clausius and Mossotti's relation. A single permittivity is a mean over directions, and the single index and the reflectance follow from the mean electronic permittivity. The principal indices are listed lowest first, and the birefringence is their spread.", "Tensors have x along a and y in the plane of a and b, and a Born tensor is that of the atom at its site's listed position, with a row for each direction of the field.", "The structure's stability wasn't tested in HSE06.", "The values leave out spin–orbit coupling.", "The remaining notes are on the crystal's structure and ground state.", "The gap in r²SCAN+rVV10 is typically 20 to 30% too narrow, by our tests.", "With spin–orbit coupling a gap in r²SCAN+rVV10 is usually too narrow, so it needn't be nearer the real one than the gap without."], "caution": "Some of these results are doubtful; see the notes after them.", "structure": {"cell": {"a": 5.789, "c": 11.845}, "sites": [["Mg", "2a", 0, 0, 0], ["Hg", "2b", 0, 0, 0.5], ["Zn", "4d", 0, 0.5, 0.25], ["Se", "8i", 0.2421, 0.2421, 0.1352]], "relaxed_in": "r²SCAN+rVV10", "starting_structure": "a calculated one from the Alexandria database"}, "values": {"electronic_permittivity": 6.12, "refractive_index": 2.47, "principal_refractive_indices": [2.468, 2.468, 2.483], "birefringence": 0.015, "reflectance_below_the_gap": 0.18, "electronic_polarisability_Å3_per_formula_unit": 29.9, "electronic_permittivity_tensor": [[6.09, 0, 0], [0, 6.09, 0], [0, 0, 6.17]], "born_charges_e": [{"site": "Mg", "mean": 1.94, "tensor": [[1.92, 0, 0], [0, 1.92, 0], [0, 0, 1.98]]}, {"site": "Hg", "mean": 2.52, "tensor": [[2.39, 0, 0], [0, 2.39, 0], [0, 0, 2.78]]}, {"site": "Zn", "mean": 2.09, "tensor": [[2.15, -0.35, 0], [0.35, 2.15, 0], [0, 0, 1.96]]}, {"site": "Se", "mean": -2.16, "tensor": [[-2.15, 0.09, 0.08], [0.09, -2.15, 0.08], [-0.01, -0.01, -2.17]]}]}, "ground_state": {"method": "r²SCAN+rVV10", "program": "dft", "energy_above_hull_meV_per_atom": 29, "magnetic_order": "none"}, "notes_on_the_results": {"notes": ["The field's k-mesh was a little too coarse. So HSE06's response is corrected by two thirds of the change that r²SCAN shows from that mesh to a converged one, since HSE06's electronic permittivity changed by about that share in our tests. Uncorrected, the mean electronic permittivity is 5.95.", "Where the gap without exact exchange is narrow or closed, as it is here, HSE06's electronic permittivity can be far off."]}, "run_times": {"this_property": ["HSE06 single point (8 atoms, 36 k-points): 18 s on 16 vCPUs (AMD EPYC).", "HSE06 DFPT permittivity and Born charges with their ground state (8 atoms, 36 k-points): 12 min on 16 vCPUs (AMD EPYC).", "r²SCAN DFPT permittivity and Born charges with their ground state (8 atoms, 36 k-points): 98 s on 4 vCPUs (AMD EPYC).", "r²SCAN DFPT permittivity and Born charges with their ground state (8 atoms, 147 k-points, further k-points of its own for the field's response): 34 s on 16 vCPUs (AMD EPYC).", "Together these used 3.6 vCPU-hours."]}}